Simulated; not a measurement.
{"formula": "SrCaGa2N2", "space_group": "P4mm", "property": "relaxed structure and formation energy", "method": {"name": "r²SCAN", "program": "dft", "known_error": "On compounds other than oxides and halides in our tests, it missed measured formation enthalpies by 0.06 eV per atom and volumes by 1.6% on average. Its competing phases and elements may have used any of our builds. Put on one zero, their energies agreed within 0.13 meV per atom in nine of ten, but about one magnetic run in fifty ended in another state."}, "notes": ["A learned potential took the relaxation's first steps, and DFT finished it. No distortion of lower symmetry was looked for, except any that an order of spins or orbitals brings, so the crystal may be unstable against one.", "The hull is built from a list of measured and predicted phases of these elements, in the same method. Most of those were relaxed by a learned potential and then loosely by DFT, which in a few left the potential's cell as it was.", "The states at the Fermi level are averaged over about 0.1 eV.", "A label such as Ga1 counts that element's sites, in the structure's order.", "The formation energy is relative to fcc Sr (ferromagnetic in r²SCAN, unlike the real metal; the moments lower that metal by about 8 meV per Sr atom), fcc Ca, α-Ga and N₂ molecules.", "Our list of phases has no other structure of this formula, so none was compared."], "structure": {"cell": {"a": 3.691, "c": 7.627}, "sites": [["Sr", "1a", 0, 0, 0], ["Ca", "1b", 0.5, 0.5, 0.3066], ["Ga", "1a", 0, 0, 0.5709], ["Ga", "1b", 0.5, 0.5, 0.7326], ["N", "1a", 0, 0, 0.3299], ["N", "1b", 0.5, 0.5, 0.9745]], "relaxed_in": "r²SCAN", "before_relaxation": {"source": "a calculated one from the Open Quantum Materials Database", "space_group": "P4mm", "cell": {"a": 3.685, "c": 7.656}, "sites": [["Sr", "1a", 0, 0, 0], ["Ca", "1b", 0.5, 0.5, 0.3072], ["Ga", "1a", 0, 0, 0.572], ["Ga", "1b", 0.5, 0.5, 0.7332], ["N", "1a", 0, 0, 0.3292], ["N", "1b", 0.5, 0.5, 0.9773]]}}, "values": {"formation_energy_eV_per_atom": -0.764, "energy_above_hull_meV_per_atom": 50, "cohesive_energy_eV_per_atom": 3.95, "band_gap_eV": 0.0, "states_at_fermi_level_per_eV_per_atom": 0.16, "unenhanced_sommerfeld_coefficient_mJ_per_K2_per_mol_of_atoms": 0.39, "density_g_per_cm3": 4.72, "volume_Å3_per_atom": 17.32, "magnetic_order": "none", "dimensions_of_bonding": 3, "is_polar": true, "nearest_neighbours_Å": {"Ga–N": 1.84, "Sr–N": 2.52, "Ca–N": 2.53}, "neighbours": {"Sr": "5 N (1 at 2.52 and 4 at 2.62 Å) and 5 Ga (1 at 3.27 and 4 at 3.31 Å) [SrN₅ square pyramid]", "Ca": "5 N (1 at 2.53 and 4 at 2.62 Å) and 5 Ga (1 at 3.25 and 4 at 3.30 Å) [CaN₅ square pyramid]", "Ga1": "1 N at 1.84 Å, 4 Ga at 2.89 Å and 1 Sr at 3.27 Å", "Ga2": "1 N at 1.84 Å, 4 Ga at 2.89 Å, 1 Ca at 3.25 Å and 4 Sr at 3.31 Å", "N1": "1 Ga at 1.84 Å, 1 Sr at 2.52 Å and 4 Ca at 2.62 Å [NGaSrCa₄ octahedron, angles 86 to 94°]", "N2": "1 Ga at 1.84 Å, 1 Ca at 2.53 Å and 4 Sr at 2.62 Å [NGaCaSr₄ octahedron, angles 86 to 94°]"}, "shortest_distances_of_other_pairs_Å": {"Sr–Ca": 3.5, "Sr–Sr": 3.69, "Ca–Ca": 3.69}, "lowest_mixture_of_other_formulas": [{"formula": "Ca3Ga2N4", "space_group": "C2/c", "share_of_atoms": 0.5, "formation_energy_eV_per_atom": -0.932, "structure_is_from": "the Materials Project"}, {"formula": "SrGa2", "space_group": "P6/mmm", "share_of_atoms": 0.25, "formation_energy_eV_per_atom": -0.602, "structure_is_from": "the Materials Project"}, {"formula": "Sr3Ga2N4", "space_group": "Pnna", "share_of_atoms": 0.25, "formation_energy_eV_per_atom": -0.791, "structure_is_from": "the Materials Project"}], "energy_above_that_mixture_meV_per_atom": 50}, "notes_on_the_results": {"notes": ["Through its 5 N, Sr shares edges with 4 Sr and 4 Ca, and corners with 4 Sr (Sr–N–Sr 171°). Through its 5 N, Ca shares edges with 4 Sr and 4 Ca, and corners with 4 Ca (Ca–N–Ca 172°). That count leaves out Ga.", "No moments survive from a start with parallel spins."]}, "run_times": {"relaxation_and_ground_state": ["The learned potential PET-MAD, first guess at the structure, which DFT may not use (6 atoms): 18 s on 4 vCPUs (AMD EPYC).", "r²SCAN single point, 4 runs (6 atoms): from 8 s (100 k-points, spin-polarised) to 18 s (968 k-points) on 4 vCPUs (AMD EPYC), summing to 47 s.", "r²SCAN relaxation (6 atoms, 384 k-points, 5 steps): 17 s on 4 vCPUs (AMD EPYC).", "r²SCAN single point with band energies (6 atoms, 432 k-points, bands at 205 k-points): 32 s on 4 vCPUs (AMD EPYC).", "Together these used 7.6 vCPU-minutes."]}}